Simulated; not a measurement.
{"formula": "Co3Ti(PO4)4", "space_group": "Pm", "property": "band gap and magnetic moments under pressure", "method": {"name": "r²SCAN+U (U = 2.3 eV on Co and 1.4 eV on Ti), from cells of slightly less and more volume with the shape and atoms relaxed, at 0 K", "program": "dft", "known_error": "In our tests of r²SCAN on nine mostly stiff crystals without moments, the gap's dE/d ln V was on average 1.0 eV from the measured one and its dE/dP 7 meV per GPa, though a soft crystal's error per GPa can be many times that, and those tests say nothing of a magnet's slopes."}, "notes": ["The remaining notes are on the crystal's structure and ground state.", "In our tests on oxides, the gap in r²SCAN with a U missed measured ones by 0.5 eV on average, and was about as often too wide as too narrow.", "r²SCAN+U can choose the wrong magnetic order, or give one to a crystal that really has none."], "caution": "Some of these results are doubtful; see the notes after them.", "values": {"gap_slope_with_pressure_meV_per_GPa": -9.4, "gap_slope_with_log_volume_eV": 0.6, "least_direct_gap_slope_with_log_volume_eV": 0.13, "log_moment_slope_with_log_volume": 0.04, "hydrostatic_bulk_modulus_GPa": 63.7}, "structure": {"cell": {"a": 4.798, "b": 5.805, "c": 9.795, "beta": 91.22}, "sites": [["Co", "1a", 0, 0, 0], ["Co", "1a", 0.4038, 0, 0.4971], ["Co", "1b", 0.5221, 0.5, 0.0486], ["Ti", "1b", 0.9136, 0.5, 0.5501], ["P", "1a", 0.5546, 0, 0.1781], ["P", "1a", 0.8836, 0, 0.6831], ["P", "1b", 0.0693, 0.5, 0.8716], ["P", "1b", 0.3316, 0.5, 0.3665], ["O", "1a", 0.1921, 0, 0.6672], ["O", "1a", 0.2395, 0, 0.1509], ["O", "1a", 0.6189, 0, 0.3279], ["O", "1a", 0.8075, 0, 0.8348], ["O", "1b", 0.1216, 0.5, 0.7163], ["O", "1b", 0.2897, 0.5, 0.2143], ["O", "1b", 0.6406, 0.5, 0.4069], ["O", "1b", 0.7571, 0.5, 0.8896], ["O", "2c", 0.1791, 0.299, 0.4408], ["O", "2c", 0.2217, 0.2943, 0.9415], ["O", "2c", 0.6986, 0.207, 0.1031], ["O", "2c", 0.7378, 0.2098, 0.6097]], "relaxed_in": "r²SCAN+U (U = 2.3 eV on Co and 1.4 eV on Ti)", "starting_structure": "a calculated one from the Alexandria database"}, "ground_state": {"method": "r²SCAN+U", "program": "dft", "energy_above_hull_meV_per_atom": 47, "band_gap_eV": 0.78, "magnetic_order": "antiferromagnetic", "kind_of_order_is_decided_in_this_method": false}, "notes_on_the_results": {"notes": ["With 2% less and more volume (steps of 0.02 in ln V), and the shape and atoms relaxed, in the same magnetic order, the pressure changes by +1.31 and −1.24 GPa, which is a bulk modulus of 63.7 GPa. Each 1% of volume changes a by 0.35%, b by 0.38% and c by 0.27%, and the angles too.", "The r²SCAN+U gap changes by −13 meV when squeezed and by +11 meV when stretched, so dE/d ln V is 0.60 eV and dE/dP is −9.4 meV per GPa.", "The least direct gap changes by −2 meV when squeezed and by +3 meV when stretched, so its dE/d ln V is 0.13 eV and its dE/dP is −2.0 meV per GPa.", "The integral of the spin density's size, which is 0.44 μB per atom, changes by −0.07% when squeezed and by +0.08% when stretched, so d ln m/d ln V is 0.04.", "A slope of under 1 eV in the volume is within the method's error, so even its sign is unsure.", "The remaining notes are on the crystal's structure and ground state.", "Against the structure on which the magnetic orders were first compared, the lowest one's relaxation strains the crystal by up to 1.2% and shifts atoms by up to 0.08 Å."]}, "run_times": {"this_property": ["r²SCAN+U relaxation in a fixed cell, 7 runs (48 atoms, 84 k-points, spin-polarised): from 2.5 min (4 steps) to 5.0 min (8 steps) on 16 vCPUs (AMD EPYC), summing to 25 min.", "r²SCAN+U single point with band energies, 3 runs (48 atoms, 84 k-points, bands at 37 k-points, spin-polarised): 77 to 85 s each on 16 vCPUs (AMD EPYC), summing to 4.1 min.", "Together these used 7.8 vCPU-hours."]}}